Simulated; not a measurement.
{"formula": "SrMoF6", "space_group": "C2/m", "property": "magnetic ground state among collinear orders", "method": {"name": "r²SCAN+U (U = 2.7 eV on Mo)", "program": "dft", "known_error": "On oxides and halides with a U in our tests, it told rightly whether a magnet has a net moment or is an antiferromagnet in 158 of 184, missed measured ordered moments by 0.3 μB on average, and gave an order to 10 of 11 that really have none. Its competing phases and elements may have used any of our builds. Put on one zero, their energies agreed within 0.13 meV per atom in nine of ten, but about one magnetic run in fifty ended in another state."}, "notes": ["The moments are spins alone, and a site's is that within a sphere whose radius is about 0.4 of its atom's shortest bond. That holds only a third to three quarters of a 4d or 5d ion's spin.", "A label such as F1 counts that element's sites, in the structure's order.", "The gap in r²SCAN+U may be too narrow, but a U on Mo or W can also open a gap in a crystal that is really a metal.", "With a U, an order of the d orbitals can distort a crystal far more than it really does."], "caution": "Some of these results are doubtful; see the notes after them.", "structure": {"cell": {"a": 10.501, "b": 6.179, "c": 6.1, "beta": 124.78}, "sites": [["Sr", "2a", 0, 0, 0], ["Mo", "2d", 0, 0.5, 0.5], ["F", "4i", 0.2723, 0, 0.2089], ["F", "8j", 0.0324, 0.2775, 0.3111]], "relaxed_in": "r²SCAN+U (U = 2.7 eV on Mo)", "starting_structure": "a calculated one, made by putting other elements into a structure from the Materials Project or the Crystallography Open Database and relaxing it with the learned potential PET-OMat"}, "values": {"magnetic_order": "antiferromagnetic", "kind_of_order_is_decided_in_this_method": false, "net_moment_μB_per_formula_unit": 0.0, "site_moments_μB": {"Mo": [1.11, -1.11], "F1": [0.05, -0.05]}, "list_of_orders": [{"order": "the ground state's order (spins opposed in 2/3 of the Mo–Mo pairs at 6.09 Å, all at 6.15 Å and none at 6.18 Å)", "energy_meV_per_magnetic_atom": -0.3}, {"order": "spins opposed in all of the Mo–Mo pairs at 6.09 Å, none at 6.15 Å and none at 6.18 Å", "energy_meV_per_magnetic_atom": -0.2}, {"order": "spins opposed in 1/3 of the Mo–Mo pairs at 6.09 Å, half at 6.15 Å and all at 6.18 Å", "energy_meV_per_magnetic_atom": -0.2}, {"order": "spins opposed in 1/3 of the Mo–Mo pairs at 6.09 Å, all at 6.15 Å and none at 6.18 Å", "energy_meV_per_magnetic_atom": -0.2}, {"order": "parallel spins", "energy_meV_per_magnetic_atom": 0}]}, "ground_state": {"method": "r²SCAN+U", "program": "dft", "energy_above_hull_meV_per_atom": 13}, "notes_on_the_results": {"notes": ["By their coarse meshes of k-points, the list's energies can be several meV off.", "The lowest orders that were compared lie within 1 meV per magnetic atom of each other, so in this method the crystal would order only below about 10 K, if at all, unless other pairs of spins couple more strongly.", "The crystal's relaxation began in space group I4/m with 8 atoms in the primitive cell, and didn't keep that symmetry.", "The crystal lies 13 meV per atom above another structure of this formula, one built by analogy with a form of SrCrF₆, in space group P-1.", "The magnetic order is undecided, since the lowest states are too close to rank with confidence. One of them has a net moment of 2.0 μB per formula unit, and the values are for another. Spins are opposed in 2/3 of the Mo–Mo pairs at 6.09 Å and in all at 6.15 Å. The spins form alternating (100) layers, 4.3 Å apart. With its spins parallel, the net moment is 2.00 μB per formula unit, which counts the spin outside the spheres too.", "This is the lowest state found from seven collinear starts. The list's distances and energies, per Mo, are from rougher runs with fewer k-points, on the structure relaxed from parallel spins. With the full k-points, and relaxed only where that promised a gain, this state lies 0.3 meV per Mo below parallel spins. Relaxing this order promised next to no gain, so its structure is the one to which the parallel start relaxed. The gap depends on the order: in r²SCAN+U and on the same k-points, another state, with a net moment of 2.0 μB per formula unit, has a gap that is 0.06 eV narrower. The list leaves out further states, from −0.1 up.", "The electrons with a U may settle in several states, and this is the lowest that a search found in this cell. The orbitals with a U have less symmetry than the starting structure, and the atoms were free to follow. A run that starts from free atoms' orbitals, with high parallel spins, ends instead in a metal. That lies 58 meV per atom above the lowest state that a search of the orbitals finds, with both on a starting guess that a learned potential had relaxed and DFT hadn't."]}}